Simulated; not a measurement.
{"formula": "NaSr2BiO", "space_group": "P4/mmm", "property": "relaxed structure and formation energy", "method": {"name": "r²SCAN+rVV10", "program": "our DFT code"}, "notes": ["A learned potential took the relaxation's first steps, and DFT finished it. No distortion of lower symmetry was looked for, except any that an order of spins or orbitals brings, so the crystal may be unstable against one.", "The values with spin–orbit coupling rest on a further run, with no atom moved. All the others leave it out. In our tests on six compounds, our DFT code and VASP differed by 0.01 eV per atom on average in the coupling's effect on the formation energy.", "The hull is built from a list of measured and predicted phases of these elements, in the same method. Most of those were relaxed by a learned potential and then loosely by DFT, which in a few left the potential's cell as it was.", "Without spin–orbit coupling, which lowers free atoms of Tl, Pb, Bi and Po, the cohesive energy is too high.", "The formation energy is relative to bcc Na, fcc Sr (ferromagnetic in r²SCAN+rVV10, unlike the real metal; the moments lower that metal by about 8 meV per Sr atom), rhombohedral Bi and O₂ molecules.", "Our list of phases has no other structure of this formula, so none was compared.", "Its two gaps alone don't show whether spin–orbit coupling has inverted the bands.", "Without spin–orbit coupling, the gap in r²SCAN+rVV10 of a compound of Pb, Bi or Po can be far wider than the real one, as it is in PbTe and Bi₂Te₃.", "With spin–orbit coupling a gap in r²SCAN+rVV10 is usually too narrow, unless the bands are inverted, so it needn't be nearer the real one than the gap without."], "caution": "Some of these results are doubtful; see the notes after them.", "values": {"formation_energy_eV_per_atom": -1.747, "energy_above_hull_meV_per_atom": 21, "cohesive_energy_eV_per_atom": 3.83, "band_gap_eV": 0.68, "gap_is_direct": true, "least_direct_gap_eV": 0.68, "density_g_per_cm3": 5.64, "volume_Å3_per_atom": 24.94, "magnetic_order": "none", "formation_energy_with_spin_orbit_eV_per_atom": -1.732, "band_gap_with_spin_orbit_eV": 0.25, "least_direct_gap_with_spin_orbit_eV": 0.25, "dimensions_of_bonding": 3, "is_polar": false, "nearest_neighbours_Å": {"Na–O": 2.41, "Sr–O": 2.54, "Sr–Bi": 3.5}, "neighbours": {"Na": "2 O at 2.41 Å (180° apart), 8 Sr at 3.50 Å and 4 Bi at 3.60 Å", "Sr": "2 O at 2.54 Å (180° apart), 4 Na at 3.50 Å and 4 Bi at 3.50 Å", "Bi": "8 Sr at 3.50 Å and 4 Na at 3.60 Å [cuboctahedron]", "O": "2 Na at 2.41 Å and 4 Sr at 2.54 Å [ONa₂Sr₄ octahedron]"}, "shortest_distances_of_other_pairs_Å": {"Sr–Sr": 3.6}, "lowest_mixture_of_other_formulas": [{"formula": "NaSrBi", "space_group": "P-62m", "share_of_atoms": 0.6, "formation_energy_eV_per_atom": -0.919, "structure_is_by_analogy": true}, {"formula": "SrO", "space_group": "Fm-3m", "share_of_atoms": 0.4, "formation_energy_eV_per_atom": -3.043, "structure_is_from": "the Materials Project"}], "energy_above_that_mixture_meV_per_atom": 21}, "structure": {"cell": {"a": 5.087, "c": 4.819}, "sites": [["Na", "1a", 0, 0, 0], ["Sr", "2e", 0, 0.5, 0.5], ["Bi", "1c", 0.5, 0.5, 0], ["O", "1b", 0, 0, 0.5]], "relaxed_in": "r²SCAN+rVV10", "before_relaxation": {"source": "a calculated one from the Alexandria database", "space_group": "P4/mmm", "cell": {"a": 5.155, "c": 4.891}, "sites": [["Na", "1a", 0, 0, 0], ["Sr", "2e", 0, 0.5, 0.5], ["Bi", "1c", 0.5, 0.5, 0], ["O", "1b", 0, 0, 0.5]]}}, "notes_on_the_results": {"notes": ["With a gap as narrow as this crystal's, r²SCAN+rVV10 can put the wrong valley lowest, as it does in Ge.", "No moments survive from a start with parallel spins.", "The band gap is direct, at Γ."], "on_the_method": {"known_error": "On compounds with a large volume per atom in our tests, it missed measured formation enthalpies by 0.06 eV per atom and volumes by 1.7% on average. Its competing phases and elements may have used any of our builds. Put on one zero, their energies agreed within 0.13 meV per atom in nine of ten, but about one magnetic run in fifty ended in another state."}}, "run_times": {"relaxation_and_ground_state": ["The learned potential PET-MAD, first guess at the structure, which DFT may not use (5 atoms): 11 s on 4 vCPUs (Intel Xeon).", "Our DFT code, r²SCAN+rVV10 single point, 3 runs (5 atoms): from 6 s (5×5×5 k-mesh) to 9 s (5×5×5 k-mesh, spin-polarised) on 4 vCPUs (Intel Xeon), summing to 22 s.", "Our DFT code, r²SCAN+rVV10 relaxation (5 atoms, 128 k-points, 5 steps): 9 s on 4 vCPUs (Intel Xeon).", "Our DFT code, r²SCAN+rVV10 single point with band energies, 2 runs (5 atoms, 180 k-points): 6 s (bands at 113 k-points) and 11 s (bands at 3 k-points) on 4 vCPUs.", "Our DFT code, r²SCAN+rVV10+SOC single point with band energies (5 atoms, 5×5×5 k-mesh, bands at 9 k-points): 6 s on 4 vCPUs (AMD EPYC).", "Our DFT code, r²SCAN+rVV10+SOC single point with band energies (5 atoms, 5×5×5 k-mesh, with a search for the band edges over many further k-points): 7 s on 16 vCPUs (Intel Xeon).", "Together these used 6.2 vCPU-minutes."]}}